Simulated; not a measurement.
{"formula": "NpSb", "space_group": "P4/mmm", "property": "Mössbauer parameters", "of": {"nucleus": "121Sb"}, "method": {"name": "r²SCAN+rVV10", "program": "dft", "known_error": "In our tests its isomer shifts missed 16 measured ones by 0.5 mm/s on average, and its quadrupole couplings missed 83 measured ones of various elements, three of them Sb's, by 10% in the median."}, "notes": ["The parameters are for atoms at rest. Velocities are for the γ ray of 37.13 keV. The coupling is eQVzz, for the ground level's tabulated quadrupole moment Q of −543 mb (Stone, IAEA, INDC(NDS)-0833, 2021).", "The hyperfine field rests on the calculated magnetic order, leaves out its orbital and dipolar parts, and isn't given as a value. At Sb in Pd₂MnSb it was 15% too large (Phys. Rev. C 13, OSTI 7362589).", "The isomer shift is against InSb, from the density at the nucleus by a straight line that is fitted to the measured shifts of 16 sites. In our tests that line put InSb itself at +0.47 mm/s, and not at zero. How well it ranks similar crystals hasn't been tested.", "Spin–orbit coupling is left out, which can move the gradients at and beside Np and Sb. In our tests it moved some heavy elements' by next to nothing, and Bi's in Bi₂Se₃ by over half.", "The gradients are those of the magnetic state, whose order, uneven filling of the orbitals or slight distortion can give a site a gradient or an asymmetry that the structure's symmetry forbids.", "The remaining notes are on the crystal's structure and ground state.", "A real form can lie above another if it is made at high pressure or temperature. DFT can also misrank two forms, as r²SCAN puts rutile above anatase, and hcp Co above bcc.", "A partly filled 5f shell has several states in r²SCAN, and a calculation can end in one that is up to 0.1 eV per atom above the lowest, with another gap and another ranking of the magnetic orders. In our tests, r²SCAN's volumes for metals with moments on uranium, plutonium or americium ran from 6% too small to 15% too large.", "The ground state's moments on neptunium are the spins alone, without the orbital moments that spin–orbit coupling brings. The real moments on neptunium, and their order, may be quite different, and in many such metals they vanish.", "DFT can miss strong correlation in the 5f bands of neptunium, so the real states at the Fermi level may be quite different.", "r²SCAN+rVV10 can give a metal moments that are too large, or that the real one lacks, and can choose the wrong order."], "caution": "The crystal's structure or ground state is in some doubt; see the notes after the results.", "values": {"sites": {"Sb": {"isomer_shift_mm_per_s": 0.43, "quadrupole_coupling_mm_per_s": -9.85, "Vzz_1e21_V_per_m2": 22.5, "asymmetry": 0.1, "Vzz_axis": "along c (towards a neighbouring Sb)", "contact_hyperfine_field_T": null}}}, "structure": {"cell": {"a": 3.997, "c": 3.439}, "sites": [["Np", "1a", 0, 0, 0], ["Sb", "1d", 0.5, 0.5, 0.5]], "relaxed_in": "r²SCAN+rVV10", "starting_structure": "a calculated one from the Materials Project"}, "ground_state": {"method": "r²SCAN+rVV10", "program": "dft", "energy_above_hull_meV_per_atom": 143, "magnetic_order": "ferromagnetic", "kind_of_order_is_decided_in_this_method": false}, "notes_on_the_results": {"notes": ["At Sb the calculation gives a contact hyperfine field of −15.6 T, counted as positive along the crystal's net spin moment.", "By Löwdin's projections, Sb's valence shell holds 1.50 s and 3.47 p electrons, of which the p orbital along the axis of Vzz holds 1.04 electrons, and the two across it 1.21 each on average. These counts move charge from anions to cations, so they compare only between sites with like neighbours, and to about 0.03 electron. In our tests an imbalance of under 0.2 electron followed the gradient poorly. In a few test crystals an s electron was worth about −19 mm/s of shift, and a p electron +1.", "The remaining notes are on the crystal's structure and ground state.", "The crystal lies 143 meV per atom above another structure of this formula, a measured one (COD 1538581) in space group Fm-3m.", "The magnetic order is undecided, since the states that were compared may fill their orbitals differently."]}, "run_times": {"this_property": ["r²SCAN+rVV10 single point with electric field gradients, 2 runs (8 atoms, spin-polarised): 3.5 min (864 k-points) and 4.8 min (1,920 k-points) on 16 vCPUs (AMD EPYC).", "r²SCAN+rVV10 single point (8 atoms, 384 k-points, spin-polarised): 2.6 min on 16 vCPUs (AMD EPYC).", "Together these used 2.9 vCPU-hours."]}}